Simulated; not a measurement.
{"formula": "BiPdSbO6", "space_group": "P312", "property": "Seebeck coefficient against doping and temperature", "of": {"carriers": "electrons"}, "method": {"name": "Boltzmann equation at a constant relaxation time, on r²SCAN's bands with spin–orbit coupling", "program": "The DFT code and BoltzTraP2 26.3.1", "known_error": "In our tests on 18 doped crystals with gaps under 1 eV in r²SCAN, it missed 76 measured coefficients by 24 μV/K in the median, and nine in ten by under 100."}, "notes": ["BoltzTraP2 interpolated the bands from 151 k-points that symmetry leaves distinct, and misses further points near the edges by about 1 meV.", "Each mass is that of one parabolic band with as many electrons and the same conductivity or Seebeck coefficient. Those are of the electrons alone, and count the undoped crystal's own among them.", "The values without an axis are for grains of all orientations side by side.", "While one sign of carrier conducts, the coefficient depends on how the relaxation time changes with energy, and not on its length. The second set of values has scattering in proportion to the density of states, which in doped crystals missed measurements by more, nearly always falling short, and sometimes had the wrong sign.", "Doping only moves the Fermi level in the static crystal's bands, which is crude at 10²¹ per cm³. Phonon drag and polarons are left out, and whether the crystal can be so doped or so heated isn't calculated.", "The remaining notes are on the crystal's structure and ground state.", "In our tests on compounds of Rh, Ir, Pd, Pt or Au with oxygen or a halogen, the gap in r²SCAN was typically 30 to 50% narrower than HSE06's, which may itself be too wide.", "With spin–orbit coupling a gap in r²SCAN is usually too narrow, so it needn't be nearer the real one than the gap without."], "caution": "Some of these results are doubtful; see the notes after them.", "values": {"net_doping_per_cm3": [1e+18, 1e+19, 1e+20, 1e+21], "seebeck_coefficient_microvolt_per_K": {"300 K": [-416, -224, -76, -35], "600 K": [-511, -316, -143, -70], "900 K": [-477, -381, -202, -101]}, "seebeck_coefficient_with_scattering_by_density_of_states_microvolt_per_K": {"300 K": [-363, -176, -43, 7], "600 K": [-452, -257, -86, 13], "900 K": [-478, -307, -123, 5]}, "seebeck_coefficient_by_axis_microvolt_per_K": {"a": {"300 K": [-416, -224, -76, -34], "600 K": [-510, -315, -142, -69], "900 K": [-494, -380, -201, -98]}, "c": {"300 K": [-416, -225, -77, -36], "600 K": [-512, -317, -144, -74], "900 K": [-442, -383, -205, -106]}}, "conductivity_over_relaxation_time_1e18_per_ohm_m_s": {"300 K": [0.05, 0.49, 4.5, 31], "600 K": [0.046, 0.45, 4.2, 29], "900 K": [0.055, 0.41, 3.9, 27]}, "conductivity_over_relaxation_time_by_axis_1e18_per_ohm_m_s": {"a": {"300 K": [0.05, 0.5, 4.5, 31], "600 K": [0.046, 0.46, 4.3, 29], "900 K": [0.055, 0.42, 3.9, 27]}, "c": {"300 K": [0.048, 0.47, 4.3, 31], "600 K": [0.044, 0.44, 4.1, 30], "900 K": [0.055, 0.4, 3.8, 27]}}, "undoped_seebeck_coefficient_microvolt_per_K": {"600 K": -434, "900 K": -299}, "undoped_seebeck_coefficient_with_scattering_by_density_of_states_microvolt_per_K": {"600 K": -780, "900 K": -523}, "undoped_seebeck_coefficient_by_axis_microvolt_per_K": {"a": {"600 K": -546, "900 K": -361}, "c": {"600 K": -243, "900 K": -190}}, "undoped_conductivity_over_relaxation_time_1e18_per_ohm_m_s": {"600 K": 0.00083, "900 K": 0.03}, "undoped_conductivity_over_relaxation_time_by_axis_1e18_per_ohm_m_s": {"a": {"600 K": 0.00079, "900 K": 0.029}, "c": {"600 K": 0.00093, "900 K": 0.033}}, "undoped_carriers_of_each_sign_per_cm3": {"600 K": 1.4e+16, "900 K": 5.7e+17}, "fermi_level_above_the_conduction_band_bottom_eV": {"300 K": [-0.06, 0.01, 0.13, 0.44], "600 K": [-0.18, -0.05, 0.11, 0.42], "900 K": [-0.3, -0.14, 0.07, 0.38]}, "conductivity_mass_in_electron_masses": {"300 K": [0.57, 0.58, 0.63, 0.92], "600 K": [0.62, 0.62, 0.67, 0.96], "900 K": [0.68, 0.69, 0.73, 1.0]}, "seebeck_mass_in_electron_masses": {"300 K": [0.55, 0.55, 0.57, 1.2], "600 K": [0.57, 0.58, 0.61, 1.2], "900 K": [0.65, 0.65, 0.7, 1.2]}, "highest_power_factor_over_relaxation_time_1e10_W_per_m_K2_s": {"300 K": 3.7, "600 K": 15, "900 K": 27}, "doping_at_that_power_factor_per_cm3": {"300 K": 1e+21, "600 K": 1e+21, "900 K": 1e+21}, "seebeck_coefficient_at_that_power_factor_microvolt_per_K": {"300 K": -35, "600 K": -70, "900 K": -101}, "with_a_coefficient_of_at_least_100_microvolt_per_K": {"highest_power_factor_over_relaxation_time_1e10_W_per_m_K2_s": {"300 K": 3.0, "600 K": 9.1}, "doping_at_that_power_factor_per_cm3": {"300 K": 4e+19, "600 K": 2e+20}, "seebeck_coefficient_at_that_power_factor_microvolt_per_K": {"300 K": -133, "600 K": -100}}, "gap_of_these_bands_eV": 0.93}, "structure": {"cell": {"a": 5.238, "c": 4.995}, "sites": [["Bi", "1a", 0, 0, 0], ["Pd", "1d", "1/3", "2/3", 0.5], ["Sb", "1f", "2/3", "1/3", 0.5], ["O", "6l", -0.001, 0.364, 0.2809]], "relaxed_in": "r²SCAN", "starting_structure": "a calculated one, made by putting other elements into a structure from the Materials Project or the Crystallography Open Database and relaxing it with the learned potential PET-OMat"}, "ground_state": {"method": "r²SCAN", "program": "dft", "energy_above_hull_meV_per_atom": 0, "magnetic_order": "none"}, "notes_on_the_results": {"notes": ["The undoped crystal's own electrons and holes change the coefficient by 10 μV/K or more up to 10¹⁸ per cm³ at 900 K, and the second set's often at heavier doping and lower temperature too. Those values hang on the gap, and on giving electrons and holes the same relaxation time. r²SCAN usually makes a gap too narrow. HSE06 gives these bands a gap of 1.62 eV.", "The bands have a gap of 0.93 eV, against a gap of 1.21 eV without spin–orbit coupling.", "Within 0.3 eV of their bottom, the conduction bands have minima at a point near k = (0.33, 0.33, 0.36) (2 valleys, in one spin–orbit branch). Here k is in the reciprocal axes of the conventional cell. Valleys with a barrier of under 15 meV between them count as one. Where the coupling parts the spins, a valley that is named for a point may lie beside it.", "The undoped values hang on the gap, and the coefficient above all on the assumption that electrons and holes have the same relaxation time. At 600 K they hold only for a perfect crystal, since a real one's defects can outnumber so few carriers. At 300 K the gap is too wide for the sums to give them.", "The highest power factor is sought among the dopings of 10¹⁷ to 10²¹ per cm³ that give the coefficient the carriers' own sign, and leave the Fermi level within 0.5 eV of the gap. At 300, 600 and 900 K it is still rising at one of those limits. At 300 and 600 K its coefficient is under 100 μV/K in size, so the carriers' own conduction of heat would leave a poor thermoelectric."]}, "run_times": {"this_property": ["r²SCAN+SOC single point with band energies, 2 runs (9 atoms, 96 k-points): 14 s (bands at 52 k-points) and 20 s (bands at 139 k-points) on 16 vCPUs (Intel Xeon).", "BoltzTraP2, band interpolation and Boltzmann transport (9 atoms, 12 bands, 151 irreducible k-points): 7 s on 4 vCPUs (AMD EPYC).", "BoltzTraP2, band interpolation and search for valleys (9 atoms, 12 bands, 151 irreducible k-points): 3 s on 4 vCPUs (AMD EPYC).", "Together these used 9.7 vCPU-minutes."]}}